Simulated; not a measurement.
{"series": "Loss of NMe2 from Ge(NMe2)Z3 as a radical, in the gas", "what_changes": "the ligand Z, which stays", "about": "These values are gathered from the members' own records, and the series may have further members that aren't given here. A pair of members is compared in the methods that have both. The methods disagree on it if two put it in opposite orders, each by more than any stated margin, and it's otherwise too close to tell if one is within that margin. Signs are counted likewise. A percentage is null where the mean size is within the margin. Agreement between methods doesn't show that they're right.", "quantities": [{"quantity": "the reaction's enthalpy at 298 K, in kJ/mol", "methods_and_checks": ["Single points, in Gaussian bases, on PBE0-D3(BJ) structures, with shared vibrational and spin–orbit terms. CCSD(T) is in a triple-zeta basis, with MP2's correction to quadruple zeta. A member may never have been made. The check that follows covers only the members that are marked as within it. On 36 measured main-group bond enthalpies (nearly all to H, halogens or alkyls, and none of them to Ga or In), ωB97M-V is off by a mean of 10 kJ/mol (3.1%), and passes the marks that were set beforehand."], "members": [{"member": "GeH3(NMe2) (Z = H)", "ωB97M-V": 292.6, "PBE0-D3(BJ)": 282.4, "r²SCAN-D4": 267.8, "ωB97M(2)": 304.7, "CCSD(T)": 302.7}, {"member": "GeMe3(NMe2) (Z = Me)", "ωB97M-V": 314.9, "PBE0-D3(BJ)": 301.0, "r²SCAN-D4": 287.2, "ωB97M(2)": 326.0, "CCSD(T)": 325.8}, {"member": "GeCl3(NMe2) (Z = Cl)", "ωB97M-V": 297.7, "PBE0-D3(BJ)": 284.5, "r²SCAN-D4": 268.7, "ωB97M(2)": 314.9, "CCSD(T)": 316.3}, {"member": "Ge(NMe2)4 (Z = NMe2, dimethylamido)", "ωB97M-V": 305.3, "PBE0-D3(BJ)": 283.3, "r²SCAN-D4": 257.6, "ωB97M(2)": 313.8, "CCSD(T)": 316.0}, {"member": "Ge(NMe2)(OH)3 (Z = OH, hydroxo)", "ωB97M-V": 313.9, "PBE0-D3(BJ)": 300.6, "r²SCAN-D4": 282.9, "ωB97M(2)": 327.1, "CCSD(T)": 333.2}, {"member": "Ge(NMe2)(OiPr)3 (Z = OiPr, isopropoxo)", "ωB97M-V": 319.2, "PBE0-D3(BJ)": 303.1, "r²SCAN-D4": 283.3, "ωB97M(2)": 328.9}], "agreement": {"margin": 4.0, "all methods": {"on_each_member's_sign": {"agree": 6, "disagree": 0}, "on_each_pair's_order": {"agree": 9, "disagree": 3, "too_close_to_tell": 3}}, "PBE0-D3(BJ) against ωB97M-V": {"on_each_member's_sign": {"agree": 6, "disagree": 0}, "on_each_pair's_order": {"agree": 9, "disagree": 0, "too_close_to_tell": 6}, "mean_difference": -14.8, "mean_absolute_difference_as_percent_of_the_mean_size": 4.8, "mean_absolute_difference_in_changes_between_members_as_percent_of_their_mean_size": 35.4}, "r²SCAN-D4 against ωB97M-V": {"on_each_member's_sign": {"agree": 6, "disagree": 0}, "on_each_pair's_order": {"agree": 9, "disagree": 2, "too_close_to_tell": 4}, "mean_difference": -32.7, "mean_absolute_difference_as_percent_of_the_mean_size": 10.6, "mean_absolute_difference_in_changes_between_members_as_percent_of_their_mean_size": 73.0}, "ωB97M(2) against ωB97M-V": {"on_each_member's_sign": {"agree": 6, "disagree": 0}, "on_each_pair's_order": {"agree": 11, "disagree": 0, "too_close_to_tell": 4}, "mean_difference": 12.0, "mean_absolute_difference_as_percent_of_the_mean_size": 3.9, "mean_absolute_difference_in_changes_between_members_as_percent_of_their_mean_size": 28.5}, "CCSD(T) against ωB97M-V": {"on_each_member's_sign": {"agree": 5, "disagree": 0}, "on_each_pair's_order": {"agree": 8, "disagree": 0, "too_close_to_tell": 2}, "mean_difference": 13.9, "mean_absolute_difference_as_percent_of_the_mean_size": 4.6, "mean_absolute_difference_in_changes_between_members_as_percent_of_their_mean_size": 43.3}}}, {"quantity": "the length of the bond that breaks, in Å", "methods_and_checks": ["Relaxed in PBE0-D3(BJ), in the DFT code. On 33 measured gas-phase bond lengths, PBE0-D3(BJ) is off by a mean of 0.009 Å (0.5%), and passes the marks that were set beforehand."], "members": [{"member": "GeH3(NMe2) (Z = H)", "PBE0-D3(BJ)": 1.836}, {"member": "GeMe3(NMe2) (Z = Me)", "PBE0-D3(BJ)": 1.853}, {"member": "GeCl3(NMe2) (Z = Cl)", "PBE0-D3(BJ)": 1.799}, {"member": "Ge(NMe2)4 (Z = NMe2, dimethylamido)", "PBE0-D3(BJ)": 1.831}, {"member": "Ge(NMe2)(OH)3 (Z = OH, hydroxo)", "PBE0-D3(BJ)": 1.796}, {"member": "Ge(NMe2)(OiPr)3 (Z = OiPr, isopropoxo)", "PBE0-D3(BJ)": 1.8}]}]}